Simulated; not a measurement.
{"formula": "Ti4O3N", "space_group": "Pm-3m", "property": "phonon spectrum", "method": {"name": "harmonic phonons by finite displacements in r²SCAN", "program": "Our DFT code for the forces and phonopy 4.13 for the interpolation, with our own scripts for the force constants and sums", "known_error": "In our tests of r²SCAN, 11 of 136 crystals with a measured structure had an imaginary mode, and in 7 crystals whose lowest mode was at 20i to 73i cm⁻¹, VASP's lay within 9 cm⁻¹ of it."}, "notes": ["The force constants are from frozen waves at 6 distinct wavevectors, on a superlattice that is at least 14 Å across.", "The electrons are smeared by 0.15 eV, which weakens any anomaly that comes from the Fermi surface.", "The zone's boundary is listed only where a wave doubles the cell.", "The forces are those of its calculated ferrimagnetic order at 0 K.", "The k-points can move a metal's low modes far: in our tests a denser mesh raised one by half in one metal, and made a large imaginary one real in another.", "The spectrum is that of this magnetic state, and weak moments that the real metal lacks could hide an instability.", "The dispersion's lines are in the reciprocal axes of the conventional cell, and run from Γ up to the wave that doubles the primitive cell. A point with * is interpolated, which is least sure for the lowest branches, and can make a real mode imaginary.", "A negative frequency is an imaginary one.", "The remaining notes are on the crystal's structure and ground state.", "Without a U, r²SCAN can turn an insulating oxide or halide with moments into a metal.", "r²SCAN can give a metal moments that are too large, or that the real one lacks, and can choose the wrong order."], "caution": "Some of these results are doubtful; see the notes after them.", "values": {"has_imaginary_modes": true, "most_imaginary_frequency_cm-1": -248, "most_imaginary_at": "Γ", "highest_frequency_cm-1": 535, "optical_frequencies_at_gamma_cm-1": [-248, -248, -248, 128, 128, 128, 156, 156, 156, 451, 451, 451, 464, 464, 464, 470, 470, 470, 529, 529, 529], "frequencies_at_zone_boundary_cm-1": {"X": [-183, -183, 94, 94, 133, 133, 157, 157, 190, 228, 228, 245, 445, 445, 448, 448, 462, 462, 478, 484, 495, 521, 521, 529], "M": [-81, 123, 123, 166, 167, 179, 191, 210, 218, 218, 236, 236, 434, 434, 446, 454, 456, 468, 468, 473, 487, 509, 518, 518], "R": [155, 155, 203, 203, 203, 210, 210, 210, 227, 227, 227, 239, 410, 429, 429, 429, 462, 462, 469, 469, 469, 509, 509, 509]}, "dispersion_cm-1": {"(ζ, 0, 0)": {"ζ = 0": [-248, -248, -248, 0, 0, 0, 128, 128, 128, 156, 156, 156, 451, 451, 451, 464, 464, 464, 470, 470, 470, 529, 529, 529], "ζ = 1/8*": [-236, -236, -208, 33, 33, 102, 120, 124, 124, 140, 155, 155, 451, 451, 458, 462, 462, 470, 470, 471, 473, 528, 528, 532], "ζ = 1/4*": [-209, -209, -51, 65, 65, 116, 116, 132, 137, 156, 156, 183, 450, 450, 457, 457, 467, 467, 472, 478, 485, 525, 525, 535], "ζ = 3/8*": [-188, -188, 86, 86, 123, 123, 155, 158, 158, 196, 200, 229, 447, 447, 450, 450, 464, 464, 478, 482, 494, 522, 522, 533], "ζ = 1/2": [-183, -183, 94, 94, 133, 133, 157, 157, 190, 228, 228, 245, 445, 445, 448, 448, 462, 462, 478, 484, 495, 521, 521, 529]}, "(ζ, ζ, 0)": {"ζ = 0": [-248, -248, -248, 0, 0, 0, 128, 128, 128, 156, 156, 156, 451, 451, 451, 464, 464, 464, 470, 470, 470, 529, 529, 529], "ζ = 1/8*": [-226, -198, -196, 45, 88, 106, 114, 123, 126, 139, 142, 155, 450, 458, 458, 460, 467, 469, 469, 471, 474, 527, 529, 531], "ζ = 1/4": [-183, 60, 63, 87, 89, 123, 123, 136, 142, 158, 161, 198, 444, 451, 461, 462, 468, 471, 476, 476, 483, 522, 528, 531], "ζ = 3/8*": [-132, 120, 126, 140, 149, 173, 176, 182, 192, 198, 206, 218, 436, 440, 455, 456, 464, 470, 472, 476, 488, 514, 522, 523], "ζ = 1/2": [-81, 123, 123, 166, 167, 179, 191, 210, 218, 218, 236, 236, 434, 434, 446, 454, 456, 468, 468, 473, 487, 509, 518, 518]}, "(ζ, ζ, ζ)": {"ζ = 0": [-248, -248, -248, 0, 0, 0, 128, 128, 128, 156, 156, 156, 451, 451, 451, 464, 464, 464, 470, 470, 470, 529, 529, 529], "ζ = 1/8*": [-189, -189, -184, 90, 90, 104, 117, 117, 126, 142, 142, 144, 456, 456, 457, 466, 466, 468, 468, 473, 473, 528, 528, 531], "ζ = 1/4*": [45, 45, 81, 116, 120, 120, 126, 142, 142, 168, 168, 193, 450, 455, 455, 464, 470, 470, 476, 477, 477, 524, 524, 528], "ζ = 3/8*": [149, 149, 172, 180, 180, 183, 183, 185, 185, 198, 198, 211, 430, 442, 442, 444, 467, 467, 472, 472, 474, 514, 514, 516], "ζ = 1/2": [155, 155, 203, 203, 203, 210, 210, 210, 227, 227, 227, 239, 410, 429, 429, 429, 462, 462, 469, 469, 469, 509, 509, 509]}}, "density_of_states": {"bin_width_cm-1": 40, "percent_of_modes": [0, 1, 7, 16, 11, 9, 0, 0, 0, 0, 2, 32, 8, 8], "percent_imaginary": 5.8}, "mean_frequency_cm-1": null, "zero_point_energy_meV_per_atom": null, "vibrational_entropy_J_per_K_mol_atoms": null, "isochoric_heat_capacity_J_per_K_mol_atoms": null}, "structure": {"cell": {"a": 4.262}, "sites": [["Ti", "1a", 0, 0, 0], ["Ti", "3c", 0, 0.5, 0.5], ["O", "3d", 0.5, 0, 0], ["N", "1b", 0.5, 0.5, 0.5]], "relaxed_in": "r²SCAN", "starting_structure": "an ordered model of a disordered alloy, made by putting other elements into a structure from the Materials Project or the Crystallography Open Database and relaxing it with the learned potential PET-OMat"}, "ground_state": {"method": "r²SCAN", "program": "our DFT code", "energy_above_hull_meV_per_atom": 207, "magnetic_order": "ferrimagnetic"}, "notes_on_the_results": {"notes": ["The imaginary modes weren't calculated again with more k-points, although too few can make one where the bands are steep.", "There are imaginary modes at 5 of the 6 wavevectors that were calculated. The lowest calculated mode is 248i cm⁻¹ at Γ. It has 72% of its kinetic energy on Ti and 27% on O. Ti moves furthest. So in r²SCAN the crystal would distort at 0 K, but that functional can invent such a mode in a magnetic metal. In our test it gave a stable ferromagnet (hcp Co) a mode of about 250i cm⁻¹ in two codes, where PBEsol has a real one at 266 cm⁻¹.", "The sums over the modes don't count as values, since they need every mode to be real. With every imaginary mode, which is 5.8% of all, taken as a real one of the same size, the sums over the zone give a mean frequency of 316 cm⁻¹, a zero-point energy of 58.8 meV per atom, and at 298 K an entropy of 21.6 and a heat capacity of 20.0 J/(K·mol of atoms). The lowest gap in the spectrum runs from 245 to 410 cm⁻¹."]}, "run_times": {"this_property": ["Our DFT code, r²SCAN single point (8 atoms, 1,024 k-points, spin-polarised): 17 s on 4 vCPUs (AMD EPYC).", "Our DFT code, r²SCAN single point, 18 runs (spin-polarised): from 23 s (8 atoms, 1,024 k-points) to 3.2 min (32 atoms, 256 k-points) on 16 vCPUs (AMD EPYC), summing to 31 min.", "phonopy, phonon spectrum and thermal properties from given force constants (8 atoms): 1 s on 4 vCPUs (Intel Xeon).", "phonopy, phonon density of states from given force constants (8 atoms): 2 s on 4 vCPUs (AMD EPYC).", "phonopy, phonon dispersion from given force constants (8 atoms): 2 s on 4 vCPUs (AMD EPYC).", "Together these used 8.3 vCPU-hours."]}}